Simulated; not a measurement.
{"formula": "CaZnOS", "space_group": "P6_3mc", "property": "lattice thermal conductivity", "of": {"temperature_K": 600}, "method": {"name": "the phonons' Boltzmann equation with three-phonon, four-phonon and isotope scattering, and wave-like tunnelling between branches, on forces from r²SCAN", "program": "The DFT code, phono3py 4.13 and FourPhonon 1.3, with our own scripts for the force constants", "known_error": "In our tests near 300 K, some in PBEsol, crystals that were too anharmonic for this method or had imaginary modes came out at 0.3 to 4 times the measured value."}, "notes": ["The crystal is taken as perfectly ordered, and any mixing of its elements on one kind of site, as in a solid solution, would usually lower the conductivity, and greatly if their masses differ widely.", "Wavevectors q are in the reciprocal axes of the conventional cell.", "The remaining notes are on the crystal's structure and ground state.", "The gap in r²SCAN is typically 20 to 30% too narrow, by our tests."], "caution": "Some of these results are doubtful; see the notes after them.", "values": {"conductivity_W_per_m_K": null}, "structure": {"cell": {"a": 3.75, "c": 11.333}, "sites": [["Ca", "2b", "1/3", "2/3", 0], ["Zn", "2a", 0, 0, 0.229], ["O", "2a", 0, 0, 0.0616], ["S", "2b", "1/3", "2/3", 0.3107]], "relaxed_in": "r²SCAN", "starting_structure": "a calculated one from the Materials Project"}, "ground_state": {"method": "r²SCAN", "program": "dft", "energy_above_hull_meV_per_atom": 5, "magnetic_order": "none"}, "notes_on_the_results": {"notes": ["The conductivity isn't settled, since in displacements as large as thermal motion's at 600 K the cubic forces are 30.1% of the harmonic ones, and we trust force constants of the lattice at rest only up to 30%. Its phonons' widths are on average 4.0% of their frequencies. The fitted force constants give no imaginary phonon.", "The solution itself came to 3.39 W/(m K), as a mean over directions. That and the figures below may be far off, and count as no values. In our tests, crystals that were too anharmonic mostly came out at 0.4 to 0.9 times their measured conductivities, but CuI at 4 times. The force constants were fitted to the forces in 108 randomly displaced supercells, with Born charges found by perturbation theory with r²SCAN.", "By direction, the solution came to 3.68 W/(m K) in the plane of a and b, and 2.82 along c.", "The heat capacity is 2.31 MJ/(m³ K). In displacements as large as classical thermal motion's, the cubic forces are 30% of the harmonic ones. The strongest bonds set that figure, which says little of a loosely held atom. Over all the modes, most of which carry little heat, the phonons' widths are on average 4.0% of their frequencies. Four-phonon collisions make 16% of the scattering of those that carry the heat.", "Half of the heat is carried by phonons below 70 cm⁻¹, and nine tenths below 235, in a spectrum that reaches 620 and whose widest gap runs from 460 to 522. Half is carried by free paths of over 11 nm, in modes that hold 1.7% of the heat capacity. Half is carried by phonons that are faster than 3.0 km/s, and half by those that live longer than 3.6 ps. These medians follow whichever modes still carry the heat, so more scattering can raise them.", "By frequency, in steps of 50 cm⁻¹ from zero, the shares of the heat are 37, 27, 14, 10, 3, 4, 0 and 1%, with 5% above 400. By branch, counted from the lowest at each wavevector, the first 6 carry 23, 16, 18, 4, 7 and 2%, and the other 18 together 30%.", "These are the 8 modes with the largest shares of the heat on this mesh of 1,445 wavevectors, each with its number of equivalent wavevectors, its frequency, speed and lifetime, and their joint share: branch 1 at q = (1/17, 0, 1/5), ×12, 25 cm⁻¹, 3.2 km/s, 54 ps, 6.7%; branch 1 at q = (1/17, 0, 0), ×6, 19 cm⁻¹, 3.1 km/s, 62 ps, 4.2%; branch 3 at q = (1/17, 0, 0), ×6, 36 cm⁻¹, 5.9 km/s, 16 ps, 3.9%; branch 3 at q = (1/17, 0, 1/5), ×12, 49 cm⁻¹, 5.7 km/s, 9.3 ps, 3.7%; branch 3 at q = (0, 0, 1/5), ×2, 33 cm⁻¹, 5.5 km/s, 39 ps, 2.9%; branch 2 at q = (1/17, 0, 0), ×6, 19 cm⁻¹, 3.2 km/s, 30 ps, 2.2%; branch 2 at q = (1/17, 0, 1/5), ×12, 27 cm⁻¹, 3.1 km/s, 18 ps, 2.1%; branch 1 at q = (1/17, 1/17, 1/5), ×12, 33 cm⁻¹, 2.8 km/s, 13 ps, 1.0%. The modes nearest Γ also stand for the longer waves that the mesh misses, so their shares, and those of the lowest frequencies, depend on the mesh. The four-phonon rates are sampled at random, so the lifetime and share of a mode that is scattered mostly that way can be far off.", "It would be 20% higher without four-phonon scattering, 1% higher with one isotope of each element, and 2% lower by relaxation times, which treat every collision as resisting the flow. Tunnelling between modes gives 6% of it, or 0.20 W/(m K), which is left out of the shares of the heat above. Our own correction for the longest sound waves, which phono3py's mesh samples poorly, gives 10% of the conductivity. In grains of 100 nm, whose walls scatter every phonon, it is 2.66 W/(m K), or 78% as much. Of the heat in those grains, tunnelling aside, half is carried below 92 cm⁻¹ and nine tenths below 271, and the lowest three branches carry 46%. With the bulk crystal's tunnelling, the conductivity within such a grain is 3.04 W/(m K) along a, 3.04 along b and 1.89 along c. Tunnelling isn't calculated again for the mean values without four-phonon scattering, with one isotope of each element and in grains, but is held at 0.20 W/(m K).", "By the fitted force constants, the lowest optical mode at Γ is 71 cm⁻¹, moving the atoms mostly perpendicular to c, with 67% of its kinetic energy on Zn and 23% on S; and the lowest mode of the waves that double the cell, at A, is 44 cm⁻¹, moving the atoms mostly perpendicular to c, with 48% of its kinetic energy on Zn, 23% on Ca and 20% on S.", "A separate calculation of its harmonic spectrum, by frozen waves, found no imaginary mode at its own wavevectors."]}, "run_times": {"this_property": ["Drawing of randomly displaced supercells: 1 s on 4 vCPUs (Intel Xeon).", "r²SCAN single point, 110 runs: from 6 s (24 atoms, 2×2×2 k-mesh) to 26 s (40 atoms, 8 k-points) on 4 vCPUs (AMD EPYC), summing to 22 min.", "r²SCAN single point, 2 runs (40 atoms, 12 k-points): 14 s each on 16 vCPUs (AMD EPYC).", "r²SCAN DFPT permittivity and Born charges with their ground state (8 atoms, 72 k-points, further k-points of its own for the field's response): 20 s on 4 vCPUs (AMD EPYC).", "phono3py and FourPhonon, phonon Boltzmann transport with three-phonon scattering and randomly sampled four-phonon processes, after a fit of force constants to given forces (8 atoms, 1,445 three-phonon q-points): 3.2 min on 16 vCPUs (AMD EPYC).", "Together these used 2.5 vCPU-hours."]}}